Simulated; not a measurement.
{"formula": "Cd3BeTe4", "space_group": "P-43m", "property": "point defect", "of": {"defect": "Te vacancy"}, "method": {"name": "HSE06 supercell at one k-point, with the atoms held where r²SCAN+rVV10 left them after a search in PBEsol, and corrected for its size", "program": "VASP 6.6.1, with our DFT code for the band gap and the permittivities, and pydefect 0.10.1 for the correction", "known_error": "Seven anion vacancies' levels were 0.5 eV from measured ones on average."}, "notes": ["Charges from +2 to −4 were calculated, in a supercell of 48 atoms whose images lie 10.9 Å apart. There, at one mean-value k-point, away from Γ, VASP relaxed 20 defect structures with PBEsol, and then, with r²SCAN+rVV10, the best at each charge that the defect held. A relaxation stops, often at its first step in the second functional, once it is predicted to gain under 4 meV more in the first or 8 meV in the second, and that gain is counted. One that runs out of steps may have up to 50 meV left. The size correction (after Kumagai and Oba) uses a static permittivity of 10.2.", "Only the nearest neighbours are listed, so longer bonds may be left out.", "The remaining notes are on the crystal's structure and ground state.", "The gap in r²SCAN+rVV10 is typically 20 to 30% too narrow, by our tests.", "With spin–orbit coupling a gap in r²SCAN+rVV10 is usually too narrow, so it needn't be nearer the real one than the gap without."], "caution": "Some of these results are doubtful; see the notes after them.", "structure": {"cell": {"a": 6.294}, "sites": [["Cd", "3c", 0, 0.5, 0.5], ["Be", "1a", 0, 0, 0], ["Te", "4e", 0.2278, 0.2278, 0.2278]], "relaxed_in": "r²SCAN+rVV10", "starting_structure": "a calculated one, made by putting other elements into a structure from the Materials Project or the Crystallography Open Database and relaxing it with the learned potential PET-OMat"}, "values": {"host_band_gap_eV": 2.1, "stable_charges": [2, 0, -2], "transition_levels": [{"charges": "+2/0", "above_valence_band_eV": 0.82, "below_conduction_band_eV": 1.27}, {"charges": "0/-2", "above_valence_band_eV": 1.88, "below_conduction_band_eV": 0.22}]}, "ground_state": {"method": "r²SCAN+rVV10", "program": "our DFT code", "energy_above_hull_meV_per_atom": 30, "magnetic_order": "none"}, "notes_on_the_results": {"notes": ["VASP then ran HSE06 on five of the defect's structures and on the perfect cell, with the atoms held. Those are the states that were stable in r²SCAN or might become so, and the hybrid hasn't tested any other charge. The valence-band top is the perfect cell's highest level, moved by r²SCAN's step from its k-point to the true top, and the gap of 2.1 eV is HSE06's by our DFT code. These values leave out spin–orbit coupling, which narrows the ground state's gap by 0.26 eV.", "As the Fermi level rises through the gap, the defect's charge goes from +2 to 0, then −2. (+2/0) lies 0.82 eV above the valence-band top and 1.27 eV below the conduction-band bottom. It takes more than one electron at once (negative U), and there the charge +1 lies 0.59 eV higher. (0/−2) lies 1.88 eV above the valence-band top and 0.22 eV below the conduction-band bottom. It takes more than one electron at once (negative U), and there the charge −1 lies 0.27 eV higher.", "Counting from the valence-band top, the study from r²SCAN+rVV10's energies, in the same gap, has (+2/0) at 0.54 eV; (0/−2) at 1.74 eV.", "At a charge of +2, its nearest Be (at first 2.48 Å away) moves about 0.7 Å outwards, and its 3 nearest Cd (at first 2.82 Å away) move about 0.6 Å outwards. At a charge of 0, its nearest Be (at first 2.48 Å away) moves about 0.7 Å outwards, and its 3 nearest Cd (at first 2.82 Å away) move about 0.65 Å inwards. At a charge of −2, one Cd atom nearby moves 2.0 Å towards the site, and then has 1 Be at 2.48 Å and 2 Cd at 3.15 to 3.19 Å.", "That near the conduction-band bottom, and at so high a charge, (0/−2) may not lie in the gap at all, given the error of the correction for the cell's size."]}, "run_times": {"this_property": ["Our DFT code, r²SCAN single point, 2 runs (8 atoms): 6 s (54 k-points) and 12 s (256 k-points) on 4 vCPUs (AMD EPYC).", "Our DFT code, r²SCAN single point with band energies, 2 runs (8 atoms, 54 k-points): 6 s (bands at 8 k-points) and 7 s (bands at 19 k-points) on 4 vCPUs (AMD EPYC).", "Our DFT code, HSE06 single point with band energies (8 atoms, 54 k-points, bands at 2 k-points): 37 s on 16 vCPUs (AMD EPYC).", "Our DFT code, r²SCAN single point with band energies (8 atoms, 5×5×5 k-mesh, bands at 4 k-points): 9 s on 4 vCPUs (AMD EPYC).", "Our DFT code, r²SCAN DFPT Γ-point phonons, permittivity and Born charges with their ground state (8 atoms, 54 k-points, 6×6×6 k-mesh for the density and further k-points of its own for the field's response): 1.8 min on 4 vCPUs (AMD EPYC).", "pydefect, finite-size charge corrections, 26 runs: 2 to 4 s each on 4 vCPUs (AMD EPYC), summing to 67 s.", "Its runs, timed or not, include those on the perfect crystal, and the semilocal search for the defect's structures."]}}